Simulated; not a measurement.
{"formula": "MnIn(BF4)F2", "space_group": "C2", "property": "refractive index and optical absorption", "method": {"name": "r²SCAN+U by independent particles, moved to HSE06's gap, without excitons, local fields, phonons or spin–orbit coupling", "program": "dft", "known_error": "We have no test on magnets, and in our tests on 54 other crystals with direct gaps over 1.2 eV, it missed the refractive index measured below the gap by 3% on average."}, "notes": ["In a magnet one shift for all transitions is crude, and those within an ion's own shell, which colour many such crystals, are missing.", "Spin–orbit coupling, which is left out, may change the gap and this spectrum.", "The onsets share the error of HSE06's gap. We have no test on such salts of divalent manganese, and in our tests on ten ionic halides without moments, to which it gave 4 to 6 eV, HSE06 was 1.1 to 2.6 eV narrower than the measured band gap.", "Coordinates of k are in the reciprocal axes of the conventional cell.", "The remaining notes are on the crystal's structure and ground state.", "In our tests on five chlorides and bromides, the gap in r²SCAN with a U was up to 1.5 eV too narrow. We have tested no fluoride, whose gap may be several eV too narrow.", "r²SCAN+U can choose the wrong magnetic order, or give one to a crystal that really has none."], "caution": "The crystal's structure or ground state is in some doubt; see the notes after the results.", "structure": {"cell": {"a": 5.193, "b": 9.758, "c": 6.492, "beta": 103.93}, "sites": [["Mn", "2a", 0, 0, 0], ["In", "2b", 0, 0.6518, 0.5], ["B", "2a", 0, 0.3004, 0], ["F", "4c", 0.1141, 0.214, 0.8731], ["F", "4c", 0.1992, 0.3829, 0.1244], ["F", "4c", 0.2428, 0.4958, 0.7261]], "relaxed_in": "r²SCAN+U (U = 1.7 eV on Mn)", "starting_structure": "a calculated one from the Alexandria database"}, "values": {"refractive_index_at_long_wavelengths": 1.52, "electronic_permittivity": 2.32, "refractive_index_at_589_nm": 1.55, "refractive_index_at_589_nm_by_polarisation": {"along b": 1.53, "at 25° from a": 1.56, "at 39° from c": 1.57}, "birefringence_at_long_wavelengths": 0.043, "birefringence_at_589_nm": 0.048, "abbe_number": 23, "onset_of_direct_absorption_at_1_per_μm_eV": 4.71, "onset_above_band_gap_eV": 0.37, "onset_of_direct_absorption_at_10_per_μm_eV": 4.73, "direct_absorption_at_589_nm_per_μm": 0, "efficiency_of_an_ideal_solar_cell_0.5_μm_thick_by_direct_absorption_percent": 0.0}, "ground_state": {"method": "r²SCAN+U", "program": "dft", "energy_above_hull_meV_per_atom": 120, "magnetic_order": "ferromagnetic", "kind_of_order_is_decided_in_this_method": false}, "notes_on_the_results": {"notes": ["Every transition is moved up by 0.74 eV, which makes the least direct gap 4.71 eV, as in HSE06. The band gap in HSE06 is 4.34 eV, and without a phonon or the flip of a spin nothing is absorbed between the two.", "The transition across r²SCAN+U's least direct gap, at the zone-boundary point k = (0.5, 0.5, −0.5), is allowed: its Kane energy 2|p|²/m is 1.18 eV, as a mean over polarisations.", "The polarisations' onsets lie close together: their spread, from where one reaches 1 per μm to where all do, is 0.08 eV.", "Up to 12 eV, the mean ε₂, smoothed, has 5 peaks, of which the lowest in energy and the most prominent are 2.3 at 5.0 eV, 2.1 at 6.1 eV, 2.1 at 6.9 eV and 1.4 at 10.2 eV.", "The remaining notes are on the crystal's structure and ground state.", "The magnetic order is undecided, since the lowest states are too close to rank with confidence.", "The gap depends on the order: in r²SCAN+U and on the same k-points, another state, with opposed spins and no net moment, has a gap that is 0.08 eV wider."]}, "run_times": {"this_property": ["HSE06 single point with band energies (9 atoms, 36 k-points, bands at 3 k-points, spin-polarised): 29 s on 16 vCPUs (AMD EPYC).", "r²SCAN+U single point with independent-particle optics, 2 runs (9 atoms, 294 k-points, spin-polarised): 37 s (1 k-point for the optics, 23 empty bands) and 3.4 min (38 empty bands) on 16 vCPUs (AMD EPYC).", "Together these used 71 vCPU-minutes."]}}